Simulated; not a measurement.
{"formula": "CsScNpSe5", "space_group": "Cmcm", "property": "magnetic ground state among collinear orders", "method": {"name": "r²SCAN+rVV10", "program": "dft", "known_error": "On compounds of Ce, Yb and the actinides in our tests, it told rightly whether a magnet has a net moment or is an antiferromagnet in 29 of 41, and gave moments to 30 of 43 that have no magnetic order."}, "notes": ["The moments are spins alone, and a site's is that within a sphere whose radius is about 0.4 of its atom's shortest bond.", "A label such as Se1 counts that element's sites, in the structure's order.", "The values with spin–orbit coupling rest on a further run, with no atom moved and the spins started along c. All the others leave it out. A small change in an actinide's spin doesn't show that the coupling matters little.", "A partly filled 5f shell has several states in r²SCAN, and a calculation can end in one that is up to 0.1 eV per atom above the lowest, with another gap and another ranking of the magnetic orders.", "The moments on neptunium are the spins alone, without the orbital moment, which opposes the spin and is usually as large or larger. The real moments on neptunium, and their order, may be quite different, or they may vanish.", "r²SCAN puts the filled 5f levels of neptunium too high and the empty ones too low, so the real gap may be much wider than r²SCAN's."], "caution": "Some of these results are doubtful; see the notes after them.", "values": {"magnetic_order": "ferromagnetic", "kind_of_order_is_decided_in_this_method": false, "net_moment_μB_per_formula_unit": 3.0, "magnetisation_T": 0.15, "site_moments_μB": {"Np": 3.06, "Se1": -0.05, "Se2": -0.04, "Se3": -0.04}, "with_spin_orbit": {"sizes_of_spin_moments_μB": {"Np": 2.89}, "net_spin_moment_μB_per_formula_unit": 2.89}, "without_it_on_the_same_k_points": {"sizes_of_spin_moments_μB": {"Np": 3.06}, "net_spin_moment_μB_per_formula_unit": 3.0}, "list_of_orders": [{"order": "parallel spins", "energy_meV_per_magnetic_atom": 0}, {"order": "spins opposed in none of the Np–Np pairs at 4.04 Å, half at 7.32 Å and half at 8.00 Å", "energy_meV_per_magnetic_atom": 0.4}, {"order": "spins opposed in none of the Np–Np pairs at 4.04 Å, all at 7.32 Å and all at 8.00 Å", "energy_meV_per_magnetic_atom": 0.4}, {"order": "spins opposed in none of the Np–Np pairs at 4.04 Å, all at 7.32 Å and none at 8.00 Å", "energy_meV_per_magnetic_atom": 0.5}, {"order": "spins opposed in all of the Np–Np pairs at 4.04 Å, all at 7.32 Å and half at 8.00 Å", "energy_meV_per_magnetic_atom": 0.7}]}, "structure": {"cell": {"a": 4.038, "b": 21.338, "c": 10.614}, "sites": [["Cs", "4c", 0, 0.1605, 0.25], ["Sc", "4a", 0, 0, 0], ["Np", "4c", 0, 0.382, 0.25], ["Se", "4c", 0, 0.9791, 0.25], ["Se", "8f", 0, 0.2013, 0.6389], ["Se", "8f", 0, 0.4152, 0.5153]], "relaxed_in": "r²SCAN+rVV10", "starting_structure": "a guess, made by putting other elements into another crystal's structure, and relaxing or resizing it with learned potentials"}, "ground_state": {"method": "r²SCAN+rVV10", "program": "dft", "energy_above_hull_meV_per_atom": 0}, "notes_on_the_results": {"notes": ["By their coarse meshes of k-points, the list's energies can be several meV off.", "The magnetic order is undecided, since the lowest states are too close to rank with confidence. One of them has opposed spins and no net moment, and the values are for another.", "This is the lowest state found from nine collinear starts. The list's distances and energies, per Np, are from rougher runs with fewer k-points, on the structure relaxed from parallel spins. The gap depends on the order: in r²SCAN+rVV10 and on the same k-points, another state, with opposed spins and no net moment, has a gap that is 0.23 eV wider. The list leaves out further states, from +1.3 up."]}}